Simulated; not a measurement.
{"formula": "HgCdTeS", "space_group": "R3m", "property": "surface energy and work function", "of": {"face": "(0 1 -1 2)", "terminations": ["half a plane of Cd, with Hg at 0.13 Å beneath it as cut", "half a plane of Cd, with TeS at 2.62 Å beneath it as cut"]}, "method": {"name": "r²SCAN+rVV10 on a slab", "program": "dft", "known_error": "In our r²SCAN tests, work functions were 0.2 eV too low on average and up to 0.7 (37 faces of 16 crystals), and five elements' mean surface energies within 21% of measurement; compounds' are untested."}, "notes": ["The surface stress is rough: in our test on one face of a metal, it went from 0.8 to 1.9 N/m with the mesh and the thickness.", "The cut leaves half of one plane on each side, and a face that ends in a whole plane can have very different values.", "The cut breaks 4.5 Cd–S (2.61 Å), 3.0 Hg–Te (2.77 Å) and 1.5 Cd–Te (2.83 Å) bonds per nm², for the two new faces together.", "The slab's two sides differ, so its energy and stress are their means, and any pair of numbers is in the order of the terminations.", "The slab is bare and stoichiometric. A learned potential (PET-OMat) chose its cut and starting positions, from which r²SCAN+rVV10 relaxed it, with its middle held. A reconstruction may have been missed, and no other thickness was tried.", "The values leave out spin–orbit coupling."], "caution": "Some of these results are doubtful; see the notes after them.", "structure": {"cell": {"a": 4.377, "c": 21.51}, "sites": [["Hg", "3a", 0, 0, 0], ["Cd", "3a", 0, 0, 0.482], ["Te", "3a", 0, 0, 0.6137], ["S", "3a", 0, 0, 0.1185]], "relaxed_in": "r²SCAN+rVV10", "starting_structure": "a calculated one from the Alexandria database", "slab": {"atoms": 32, "thickness_A": 14.3, "surface_cell": {"a": 7.6, "b": 8.75, "gamma": 90.0}}}, "values": {"mean_surface_energy_J_per_m2": 0.4, "work_function_eV": null, "mean_tensile_surface_stress_averaged_over_directions_N_per_m": 0.4, "outer_atoms_move_out_from_slab_middle_A": [{"Cd": -1.03}, {"Cd": -1.6}]}, "ground_state": {"method": "r²SCAN+rVV10", "program": "dft", "energy_above_hull_meV_per_atom": 85, "magnetic_order": "none"}, "notes_on_the_results": {"notes": ["The crystal has next to no gap, but the slab has one of 0.62 eV, and its Fermi level is taken at the middle of that. So its levels are unreliable, and aren't given as values.", "Relaxing forms new Cd–Te bonds of 2.81 Å in place of severed ones.", "It moves Cd atoms by up to 2.9 Å, so the values are of a face that has rearranged, and may no longer end as it was cut.", "The atoms of so soft a crystal can stay where the learned potential left them, with forces under the limit, so the outer atoms' moves are unsure.", "The remaining notes are on the crystal's structure and ground state.", "The ground state's bands, in r²SCAN+rVV10, touch or overlap only slightly, and that functional can close a real gap."]}, "run_times": {"this_property": ["The learned potential PET-OMat, first guess at the structure, which DFT may not use (4 atoms): 8 s on 4 vCPUs (AMD EPYC).", "The learned potential PET-OMat, screening and relaxations of candidate slabs, 3 runs (at most 112 atoms): from 29 s (1 face) to 2.7 min (12 faces) on 16 vCPUs (AMD EPYC), summing to 4.4 min.", "r²SCAN+rVV10 relaxation in a fixed cell, 4 runs (cell with vacuum): from 12 s (8 atoms, 81 k-points, 5 steps) to 2.5 min (32 atoms, 25 k-points, 7 steps) on 16 vCPUs (AMD EPYC), summing to 5.2 min.", "r²SCAN+rVV10 single point, 5 runs: from 49 s (8 atoms, 1,064 k-points) to 81 s (28 atoms, 64 k-points, cell with vacuum) on 16 vCPUs (AMD EPYC), summing to 5.5 min.", "r²SCAN+rVV10 single point, 3 runs: from 20 s (8 atoms, 169 k-points, cell with vacuum) to 2.0 min (4 atoms, 1,920 k-points) on 4 vCPUs (AMD EPYC), summing to 3.2 min.", "r²SCAN+rVV10 single point with band energies, 2 runs (cell with vacuum): 1.9 min (28 atoms, 64 k-points, bands at 20 k-points) and 2.0 min (32 atoms, 56 k-points, bands at 16 k-points) on 16 vCPUs (AMD EPYC).", "Together these used 5.3 vCPU-hours.", "These runs were for 4 cuts of its faces together."]}}